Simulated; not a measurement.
{"formula": "Co(CO3)(O2)", "space_group": "P1", "property": "lattice thermal conductivity", "of": {"temperature_K": 300}, "method": {"name": "the phonons' Boltzmann equation by relaxation times, with three-phonon and isotope scattering but none by spins, and wave-like tunnelling between branches, on forces from r²SCAN+U+rVV10", "program": "The DFT code and phono3py 4.13, with our own scripts for the force constants", "known_error": "In our tests near 300 K, some in PBEsol, crystals that were too anharmonic for this method or had imaginary modes came out at 0.3 to 4 times the measured value."}, "notes": ["The crystal is taken as perfectly ordered, and any mixing of its elements on one kind of site, as in a solid solution, would usually lower the conductivity, and greatly if their masses differ widely.", "The forces are those of the antiferromagnetic state that was calculated, at 0 K. Heat that the spins carry is left out, and so is their scattering of phonons. That scattering would lower the lattice's part, above all where the spins are disordered. In our test at 300 K, MnF₂, MnO and MnTe, and NiO and Fe₂O₃ with a U, came out at 0.7 to 1.4 times their measured conductivities, but Cr₂O₃ at 3.4 times.", "An element's sites are numbered in the order in which the structure lists them.", "Wavevectors q are in the reciprocal axes of the conventional cell.", "The remaining notes are on the crystal's structure and ground state.", "In our tests on oxides, the gap in r²SCAN with a U missed measured ones by 0.5 eV on average, and was about as often too wide as too narrow.", "r²SCAN+U+rVV10 can choose the wrong magnetic order, or give one to a crystal that really has none."], "caution": "Some of these results are doubtful; see the notes after them.", "structure": {"cell": {"a": 3.177, "b": 4.594, "c": 5.977, "alpha": 79.25, "beta": 81.89, "gamma": 87.46}, "sites": [["Co", "1a", 0, 0, 0], ["C", "1a", 0.5855, 0.4389, 0.0604], ["O", "1a", 0.0467, 0.737, 0.5176], ["O", "1a", 0.1498, 0.9394, 0.6002], ["O", "1a", 0.5044, 0.721, 0.0496], ["O", "1a", 0.4947, 0.3068, 0.899], ["O", "1a", 0.7872, 0.2949, 0.2134]], "relaxed_in": "r²SCAN+U+rVV10 (U = 2.3 eV on Co)", "starting_structure": "a calculated one from the Alexandria database"}, "values": {"conductivity_W_per_m_K": null}, "ground_state": {"method": "r²SCAN+U+rVV10", "program": "dft", "energy_above_hull_meV_per_atom": 135, "magnetic_order": "antiferromagnetic"}, "notes_on_the_results": {"notes": ["Those differ slightly, which adds to the error of any difference between the runs, and can by itself fail a check.", "The conductivity isn't settled, since the fitted force constants give imaginary phonons, among them one of 60i cm⁻¹ at q = (1/6, 1/6, 1/3) (in the Brillouin zone of P1), with 87% of its kinetic energy on O (32% on O1 and 31% on O2). That may be the fit's error or a real instability.", "With the imaginary modes simply left out, phono3py gives 2.7 W/(m K) at 300 K, as a mean over directions, with principal values from 0.80 to 5.6. That is by relaxation times and tunnelling, and without four-phonon scattering. It may be far off, and counts as no value. In our test in DFT, five real crystals with modes of up to 110i cm⁻¹ came out at 0.3 to 1.9 times their measured conductivities.", "A separate calculation of its harmonic spectrum, by frozen waves, found no imaginary mode at its own wavevectors.", "The remaining notes are on the crystal's structure and ground state.", "The crystal holds O₂ or O₃ units that are hardly reduced. They gain from oxygen's fitted energy without having reacted, so it looks more stable than it is."]}, "run_times": {"this_property": ["Drawing of randomly displaced supercells: 2 s on 4 vCPUs (AMD EPYC).", "r²SCAN+U+rVV10 single point, 145 runs (spin-polarised): from 10 s (42 atoms, 8 k-points) to 48 s (56 atoms, 2×2×2 k-mesh) on 16 vCPUs, summing to 56 min.", "r²SCAN+U+rVV10 single point (56 atoms, 2×2×2 k-mesh, spin-polarised): 2.8 min on 16 vCPUs (AMD EPYC).", "PBEsol+U single point, 4 runs (14 atoms, spin-polarised): from 8 s (32 k-points, light settings) to 21 s (63 k-points) on 4 vCPUs (AMD EPYC), summing to 53 s.", "PBEsol+U search for the lowest filling of the orbitals, 2 runs (14 atoms, spin-polarised, light settings): 5 s (16 k-points) and 39 s (20 k-points) on 4 vCPUs.", "PBEsol+U relaxation, 3 runs (14 atoms, spin-polarised): from 10 s (60 k-points, 2 steps) to 53 s (63 k-points, 18 steps) on 16 vCPUs (AMD EPYC), summing to 87 s.", "PBEsol+U single point with band energies, 2 runs (14 atoms, 216 k-points, spin-polarised): 17 s (bands at 46 k-points) and 23 s (bands at 187 k-points) on 16 vCPUs (AMD EPYC).", "PBEsol+U DFPT permittivity and Born charges with their ground state (14 atoms, 96 k-points, 256-point k-mesh for the field's response in a reduced basis, 576-point k-mesh for the sum of the electric susceptibility, spin-polarised): 4.4 min on 16 vCPUs (AMD EPYC).", "phono3py, harmonic phonons, after a fit of force constants to given forces (7 atoms, 1,683 q-points): 3.2 min on 16 vCPUs (Intel Xeon).", "phono3py, phonon Boltzmann transport by relaxation times with three-phonon scattering, after a fit of force constants to given forces (7 atoms, 1,683 q-points): 9.5 min on 16 vCPUs (AMD EPYC).", "Together these used 21 vCPU-hours."]}}